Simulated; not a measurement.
{"formula": "Ba2Y(CO3)2F3", "space_group": "Pbcn", "property": "point defect", "of": {"defect": "K on Ba's site"}, "method": {"name": "HSE06 supercell at one k-point, with the atoms held where r²SCAN left them after a search in PBEsol, and corrected for its size", "program": "VASP 6.6.1, with our DFT code for the band gap and the permittivities, and pydefect 0.10.1 for the correction", "known_error": "Only two deep acceptors' levels were checked, which were 0.06 and 0.13 eV deeper than measured; it binds localised holes less deeply than our study in r²SCAN, by up to 2 eV in the widest gaps."}, "notes": ["Charges from +1 to −1 were calculated, in a supercell of 112 atoms whose images lie 11.7 Å apart. There, at one mean-value k-point, away from Γ, VASP relaxed eight defect structures with PBEsol, and then, with r²SCAN, the best at each charge that the defect held. A relaxation stops, often at its first step in the second functional, once it is predicted to gain under 4 meV more in the first or 8 meV in the second, and that gain is counted. One that runs out of steps may have up to 50 meV left. The size correction (after Kumagai and Oba) uses a static permittivity of 7.8 to 9.8 by axis.", "Only the nearest neighbours are listed, so longer bonds may be left out.", "The remaining notes are on the crystal's structure and ground state.", "The gap in r²SCAN is typically 20 to 30% too narrow, by our tests."], "caution": "Some of these results are doubtful; see the notes after them.", "structure": {"cell": {"a": 9.467, "b": 6.96, "c": 11.805}, "sites": [["Ba", "8d", 0.1203, 0.2382, 0.0711], ["Y", "4c", 0, 0.7726, 0.25], ["C", "8d", 0.1943, 0.4795, 0.3204], ["O", "8d", 0.0894, 0.4797, 0.8862], ["O", "8d", 0.1876, 0.4562, 0.7176], ["O", "8d", 0.202, 0.1197, 0.8552], ["F", "4c", 0, 0.1003, 0.25], ["F", "8d", 0.0941, 0.1504, 0.578]], "relaxed_in": "r²SCAN", "starting_structure": "a measured one from the Crystallography Open Database"}, "values": {"host_band_gap_eV": 7.36, "stable_charges": [0, -1], "further_charges_may_be_stable": true, "transition_levels": [{"charges": "0/-1", "above_valence_band_eV": null, "below_conduction_band_eV": null}]}, "ground_state": {"method": "r²SCAN", "program": "our DFT code", "energy_above_hull_meV_per_atom": 0, "magnetic_order": "none"}, "notes_on_the_results": {"notes": ["VASP then ran HSE06 on two of the defect's structures and on the perfect cell, with the atoms held. Those are the states that were stable in r²SCAN or might become so, and the hybrid hasn't tested any other charge. The valence-band top is the perfect cell's highest level, moved by r²SCAN's step from its k-point to the true top, and the gap of 7.4 eV is HSE06's by our DFT code.", "As the Fermi level rises through the gap, the defect's charge goes from 0 to −1. (0/−1) isn't settled: at a charge of 0, the study in r²SCAN, with self-interaction taken out, traps its hole, and the hybrid binds it less than that study does, and by under 0.6 eV if at all, on a structure from that study. It isn't known whether the defect can turn positive.", "Counting from the valence-band top, the study from r²SCAN's energies, in the same gap, has (0/−1) at 1.62 eV. That study's energy at a charge of 0 isn't plain r²SCAN's, whose self-interaction tends to spread a carrier. The trapped hole's energy is taken from its orbital, as calculated in the same structure without that carrier.", "At a charge of −1, it has 4 F at 2.63 to 2.91 Å and 5 O at 2.82 to 2.92 Å, where Ba had 4 F at 2.58 to 2.81 Å and 5 O at 2.77 to 2.85 Å.", "With self-interaction taken out, the study in r²SCAN traps a hole 1.62 eV from the valence-band top, at a charge of 0. Methods can differ by half an eV or more on such a carrier, even on one structure.", "These further numbers aren't settled. A state at a charge of 0 isn't counted, since a carrier is bound less than in r²SCAN with its self-interaction taken out. If it is counted, then by HSE06's own states, at 0 and −1, (0/−1) lies 0.60 eV above the valence-band top.", "No starting structure put a second hole into the first one's distortion, so a state with two may lie lower than any here, which would deepen its level or add one.", "HSE06 often makes so wide a gap too narrow, by a few tenths of an eV or, in the widest, by over 2 eV, so levels may lie further from one edge or both than is given, and one just inside the true gap may be missed."]}, "run_times": {"this_property": ["Our DFT code, r²SCAN single point (56 atoms, 12 k-points): 17 s on 4 vCPUs (AMD EPYC 9R45).", "Our DFT code, HSE06 single point with band energies (56 atoms, 8 k-points, bands at 5 k-points): 6.5 min on 32 vCPUs (AMD EPYC).", "Our DFT code, r²SCAN single point with band energies (56 atoms, 45 k-points, bands at 4 k-points): 25 s on 16 vCPUs (AMD EPYC).", "Our DFT code, r²SCAN DFPT Γ-point phonons, permittivity and Born charges with their ground state (56 atoms, 12 k-points, further k-points of its own for the field's response): 4.3 min on 16 vCPUs (AMD EPYC).", "pydefect, finite-size charge corrections, 17 runs: 2 to 5 s each on 4 vCPUs (AMD EPYC), summing to 47 s.", "Its runs, timed or not, include those on the perfect crystal, and the semilocal search for the defect's structures."]}}